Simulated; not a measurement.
{"formula": "C15H16BrNO5", "space_group": "P-1", "property": "band gap", "method": {"name": "HSE06, without phonons or spin–orbit coupling, but for the values that name the coupling", "program": "dft", "known_error": ""}, "notes": ["Coordinates of k are in the reciprocal axes of the conventional cell."], "structure": {"cell": {"a": 8.185, "b": 10.471, "c": 10.331, "alpha": 96.78, "beta": 114.97, "gamma": 104.92}, "sites": [["C", "2i", 0.0183, 0.282, 0.2055], ["C", "2i", 0.045, 0.7761, 0.0641], ["C", "2i", 0.0745, 0.8128, 0.9483], ["C", "2i", 0.1139, 0.7896, 0.5632], ["C", "2i", 0.1364, 0.8687, 0.2022], ["C", "2i", 0.1255, 0.6699, 0.7655], ["C", "2i", 0.1944, 0.4023, 0.236], ["C", "2i", 0.179, 0.7026, 0.6632], ["C", "2i", 0.2015, 0.5786, 0.8513], ["C", "2i", 0.197, 0.944, 0.9733], ["C", "2i", 0.256, 0.9984, 0.2231], ["C", "2i", 0.2882, 0.0383, 0.11], ["C", "2i", 0.3502, 0.5268, 0.8322], ["C", "2i", 0.3586, 0.1882, 0.786], ["C", "2i", 0.4129, 0.3276, 0.7598], ["H", "2i", 0.023, 0.8398, 0.5841], ["H", "2i", 0.034, 0.7262, 0.4491], ["H", "2i", 0.0705, 0.2228, 0.284], ["H", "2i", 0.048, 0.3247, 0.9502], ["H", "2i", 0.1142, 0.8389, 0.2919], ["H", "2i", 0.1668, 0.4596, 0.1531], ["H", "2i", 0.2383, 0.8665, 0.5695], ["H", "2i", 0.2125, 0.1246, 0.7037], ["H", "2i", 0.2206, 0.9738, 0.8838], ["H", "2i", 0.281, 0.6605, 0.6496], ["H", "2i", 0.3145, 0.3677, 0.2514], ["H", "2i", 0.3698, 0.1977, 0.896], ["H", "2i", 0.3798, 0.1408, 0.1269], ["H", "2i", 0.3967, 0.3228, 0.649], ["H", "2i", 0.4569, 0.1375, 0.7787], ["H", "2i", 0.442, 0.608, 0.1589], ["O", "2i", 0.1583, 0.5445, 0.945], ["O", "2i", 0.2514, 0.6166, 0.3738], ["O", "2i", 0.3048, 0.4616, 0.491], ["O", "2i", 0.2803, 0.3935, 0.7715], ["O", "2i", 0.5141, 0.6018, 0.8796], ["N", "2i", 0.2566, 0.5015, 0.3781], ["Br", "2i", 0.3798, 0.1268, 0.4112]], "relaxed_in": "r²SCAN+rVV10", "starting_structure": "a measured one from the Crystallography Open Database"}, "values": {"band_gap_eV": 3.53, "gap_type": "direct", "valence_top_at": "zone-boundary point k = (0.5, −0.5, 0)", "conduction_bottom_at": "zone-boundary point k = (0.5, −0.5, 0)", "least_direct_gap_eV": 3.53, "band_gap_with_spin_orbit_eV": 3.52}, "ground_state": {"method": "r²SCAN+rVV10", "program": "dft", "energy_above_hull_meV_per_atom": 335, "band_gap_eV": 2.51, "magnetic_order": "none"}, "notes_on_the_results": {"notes": ["The gap with spin–orbit coupling is HSE06's, less the 0.01 eV that the coupling takes from the gap in r²SCAN on this structure.", "The remaining notes are on the crystal's structure and ground state.", "Its volume ends 9% smaller than in the measured structure from which it began. The calculation leaves out thermal and zero-point expansion."]}, "run_times": {"this_property": ["HSE06 single point with band energies (76 atoms, 12 k-points, bands at 6 k-points): 64 s on 32 vCPUs (Intel Xeon).", "r²SCAN single point, 2 runs (76 atoms): 12 s (12 k-points) and 37 s (60 k-points) on 16 vCPUs (Intel Xeon).", "r²SCAN single point with band energies, 2 runs (76 atoms, 12 k-points): 31 s (bands at 24 k-points) and 54 s (bands at 70 k-points) on 16 vCPUs (Intel Xeon).", "r²SCAN+SOC single point with band energies (76 atoms, 12 k-points, with a search for the band edges over many further k-points): 47 s on 16 vCPUs (Intel Xeon).", "Together these used 82 vCPU-minutes.", "Of these, the runs added for a study of the band edges with spin–orbit coupling (methods run: r²SCAN, r²SCAN+SOC) used 48 vCPU-minutes.", "A calculation may also rest on runs that weren't added for it."]}}